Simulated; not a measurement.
{"formula": "La3Fe7Ga2", "space_group": "R-3m", "property": "altermagnetism and spin splitting", "method": {"name": "r²SCAN", "program": "dft", "known_error": "Its classing of a given order agreed with a second analysis for all 137 antiferromagnets in our tests, so it is as sure as the calculated order and structure."}, "notes": ["The remaining notes are on the crystal's structure and ground state.", "r²SCAN puts the magnetic metals Cr, Fe and Co too low in energy beside many of their compounds, so one that has been made can seem unstable, most of all where that element is among its competing phases.", "r²SCAN can give a metal moments that are too large, or that the real one lacks, and can choose the wrong order."], "caution": "The crystal's structure or ground state is in some doubt; see the notes after the results.", "values": {"is_altermagnet": false, "largest_spin_moment_within_a_sphere_μB": 2.79}, "structure": {"cell": {"a": 5.356, "c": 25.332}, "sites": [["La", "3a", 0, 0, 0], ["La", "6c", 0, 0, 0.1408], ["Fe", "3b", 0, 0, 0.5], ["Fe", "18h", 0.1565, 0.8435, 0.4142], ["Ga", "6c", 0, 0, 0.3291]], "relaxed_in": "r²SCAN", "starting_structure": "a guess, made by putting other elements into a structure that a learned potential had relaxed, and scaling its cell"}, "ground_state": {"method": "r²SCAN", "program": "dft", "energy_above_hull_meV_per_atom": 236, "magnetic_order": "antiferromagnetic"}, "notes_on_the_results": {"notes": ["In the calculated order, spins are parallel out to 2.84 Å, and opposed in all of the Fe2–Fe2 pairs at 4.10 Å and in none at 4.58 Å. An element's sites are numbered as they come in the structure. The real crystal's pattern can be another.", "It isn't an altermagnet, since a translation takes one spin's atoms to the other's, which makes the two spins' bands the same at every k-point. None of the orders that were searched is one.", "The remaining notes are on the crystal's structure and ground state.", "The crystal's relaxation moved far from the starting structure."]}}